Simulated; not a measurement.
{"formula": "K2In3", "space_group": "I4/mmm", "property": "orbital make-up of the electronic states", "method": {"name": "r²SCAN, with Löwdin's projections of the states", "program": "our DFT code", "known_error": "In our tests on 61 crystals, our DFT code and VASP agreed within 0.05 eV on a centre and 1 point on a share nine times in ten, but another choice of orbitals often changes a share by 10 to 60% of itself, and typically moves a centre by 0.1 eV, or by 0.3 for an early metal's d and 0.7 for a metal's p."}, "notes": ["Our DFT code projects the states on free atoms' orbitals, made orthogonal by Löwdin's method, and our own script averages over energy, so counts and shares are approximate.", "A shell's centre is the mean energy of the middle 80% of its filled states, over all its element's atoms, and its marks are the means around their 10% and 90% points. Its count includes its share of the bonds, so a formally empty shell has one too.", "Energies are from the valence-band top, and states are counted down to −17 eV. A shell may have gaps between its marks, so its centre is a mean and needn't be a level. Weight in a distant band can pull a mark far out, and the centre too.", "The shares of the highest filled and the lowest empty state are means over any states that are degenerate with them. Those within 0.3 eV can differ, since a flatter band nearby can outweigh that state.", "The rest of the states lies in shells that aren't named, such as most elements' outer s, or in no orbital, as between the atoms. Most metals' empty p shells aren't projected on, so their neighbours' counts and shares take in part of that weight.", "These states are calculated without spin–orbit coupling, which would split In 5p."], "caution": "The crystal's structure or ground state is in some doubt; see the notes after the results.", "values": {"filled_shells": {"K 3p": {"electrons_per_atom": 6.0, "centre_eV": -15.67, "lower_mark_eV": -15.9, "upper_mark_eV": -15.5}, "In 5s": {"electrons_per_atom": 1.2, "centre_eV": -5.15, "lower_mark_eV": -8.3, "upper_mark_eV": -2.3}, "In 5p": {"electrons_per_atom": 2.3, "centre_eV": -2.09, "lower_mark_eV": -6.4, "upper_mark_eV": -0.4}}, "shares_within_0.3_eV_of_the_valence_band_top_percent": {"In 5p": 85, "In 5s": 5, "the rest": 10}, "shares_within_0.3_eV_of_the_conduction_band_bottom_percent": {"In 5p": 49, "In 5s": 23, "the rest": 28}, "shares_of_the_highest_filled_state_percent": {"In 5p": 87, "In 5s": 5, "the rest": 8}, "shares_of_the_lowest_empty_state_percent": {"In 5p": 38, "In 5s": 32, "the rest": 30}}, "structure": {"cell": {"a": 6.847, "c": 15.277}, "sites": [["K", "4d", 0, 0.5, 0.25], ["K", "4e", 0, 0, 0.3913], ["In", "4e", 0, 0, 0.1532], ["In", "8i", 0.2964, 0, 0]], "relaxed_in": "r²SCAN", "starting_structure": "a calculated one from the Alexandria database"}, "ground_state": {"method": "r²SCAN", "program": "our DFT code", "energy_above_hull_meV_per_atom": 1, "magnetic_order": "none"}, "notes_on_the_results": {"notes": ["The highest energy at which K 3p holds most of the states is −15.47 eV, with no empty range between that and the next filled states.", "The remaining notes are on the crystal's structure and ground state.", "In r²SCAN, a gap as narrow as this crystal's is often half the real one, or less."]}, "run_times": {"this_property": ["Our DFT code, r²SCAN single point with density of states (10 atoms, 5×5×5 k-mesh, 9×9×9 k-mesh for the density of states): 13 s on 16 vCPUs (AMD EPYC)."]}}